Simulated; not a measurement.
{"formula": "Ge(SeO3)2", "space_group": "P2_1/c", "property": "lattice thermal conductivity", "of": {"temperature_K": 300}, "method": {"name": "the phonons' Boltzmann equation with three-phonon, four-phonon and isotope scattering, and wave-like tunnelling between branches, on forces from r²SCAN", "program": "The DFT code, phono3py 4.13 and FourPhonon 1.3, with our own scripts for the force constants", "known_error": "In our test of r²SCAN near 300 K on 44 crystals that are bonded in three dimensions, it lay typically 13% above single crystals' measured values and 50% above polycrystals', and one in ten was off by a factor of 2."}, "notes": ["The crystal is taken as perfectly ordered, and any mixing of its elements on one kind of site, as in a solid solution, would usually lower the conductivity, and greatly if their masses differ widely.", "The conductivity is a mean over directions, for the perfect lattice as it is at 0 K, whether or not that survives to this temperature.", "The force constants were fitted to the forces in 78 randomly displaced supercells, with Born charges found by perturbation theory with r²SCAN.", "The strongest bonds set the cubic forces' share, which says little of a loosely held atom.", "The carriers' medians are weighted by the heat that each mode carries, and that of the free path needn't be the product of the other two. These medians follow whichever modes still carry the heat, so more scattering can raise them.", "The carriers' speed along a direction is only its part that way, and the figures that name no direction are of the mean.", "Branches are counted from the lowest at each wavevector.", "The phonons' mesh has 385 wavevectors, and a listed mode's share of the heat is that of all its equivalent wavevectors together. The modes nearest Γ also stand for the longer waves that the mesh misses, so their shares, and those of the lowest frequencies, depend on the mesh.", "Tunnelling between branches is in the conductivity, and is left out of the shares of the heat and of the medians.", "The grains' walls are taken to scatter every phonon. The values by axis within one grain have the bulk crystal's tunnelling.", "An element's sites are numbered in the order in which the structure lists them.", "Wavevectors q are in the reciprocal axes of the conventional cell.", "The remaining notes are on the crystal's structure and ground state.", "The gap in r²SCAN is typically 20 to 30% too narrow, by our tests."], "values": {"conductivity_W_per_m_K": 10, "conductivity_by_axis_W_per_m_K": {"a": 14, "b": 6.8, "c": 11}, "principal_conductivities_W_per_m_K": [6.8, 9.5, 14], "isotopically_pure_conductivity_W_per_m_K": 10, "conductivity_in_100_nm_grains_W_per_m_K": 6.0, "conductivity_by_axis_within_one_100_nm_grain_W_per_m_K": {"a": 8.6, "b": 3.9, "c": 6.4}, "frequency_below_which_heat_is_carried_in_100_nm_grains_cm-1": {"50%": 73, "90%": 184}, "percent_of_heat_by_the_lowest_three_branches_in_100_nm_grains": 59, "lattice_thermal_diffusivity_mm2_per_s": 4.8, "isochoric_heat_capacity_MJ_per_m3_K": 2.11, "heat_carriers": {"median_free_path_nm": 62, "median_speed_km_per_s": 2.8, "median_lifetime_ps": 20, "percent_of_heat_capacity_that_carries_half_the_heat": 1.4}, "heat_carriers_along_the_best_direction": {"median_speed_km_per_s": 2.4, "median_lifetime_ps": 16, "percent_of_heat_capacity_that_carries_half_the_heat": 1.0}, "heat_carriers_along_the_worst_direction": {"median_speed_km_per_s": 1.8, "median_lifetime_ps": 24, "percent_of_heat_capacity_that_carries_half_the_heat": 0.52}, "frequency_below_which_heat_is_carried_cm-1": {"50%": 53, "90%": 136}, "percent_of_heat_by_frequency_cm-1": {"0 to 25": 13, "25 to 50": 31, "50 to 75": 25, "75 to 100": 13, "100 to 125": 7, "125 to 150": 4, "150 to 175": 1, "175 to 200": 1, "200 to 225": 1, "over 225": 5}, "percent_of_heat_by_branch": {"1": 28, "2": 22, "3": 23, "4": 6, "5": 4, "6": 3, "7 to 54": 13}, "modes_that_carry_the_most_heat": [{"branch": 3, "at": "q = (1/11, 0, 0)", "equivalent_wavevectors": 2, "frequency_cm-1": 42, "speed_km_per_s": 5.9, "lifetime_ps": 49, "percent_of_heat": 2.5}, {"branch": 3, "at": "q = (1/11, 0, −1/5)", "equivalent_wavevectors": 2, "frequency_cm-1": 40, "speed_km_per_s": 5.5, "lifetime_ps": 40, "percent_of_heat": 2.0}, {"branch": 2, "at": "q = (0, 1/7, 0)", "equivalent_wavevectors": 2, "frequency_cm-1": 23, "speed_km_per_s": 3.2, "lifetime_ps": 130, "percent_of_heat": 1.9}, {"branch": 3, "at": "q = (1/11, 1/7, 0)", "equivalent_wavevectors": 4, "frequency_cm-1": 50, "speed_km_per_s": 5.0, "lifetime_ps": 29, "percent_of_heat": 1.9}, {"branch": 3, "at": "q = (1/11, 1/7, −1/5)", "equivalent_wavevectors": 4, "frequency_cm-1": 47, "speed_km_per_s": 4.6, "lifetime_ps": 32, "percent_of_heat": 1.9}, {"branch": 1, "at": "q = (1/11, 1/7, 0)", "equivalent_wavevectors": 4, "frequency_cm-1": 20, "speed_km_per_s": 2.6, "lifetime_ps": 99, "percent_of_heat": 1.7}, {"branch": 1, "at": "q = (0, 1/7, 1/5)", "equivalent_wavevectors": 4, "frequency_cm-1": 18, "speed_km_per_s": 2.8, "lifetime_ps": 79, "percent_of_heat": 1.6}, {"branch": 1, "at": "q = (1/11, 1/7, −1/5)", "equivalent_wavevectors": 4, "frequency_cm-1": 21, "speed_km_per_s": 2.5, "lifetime_ps": 89, "percent_of_heat": 1.5}], "heat_capacity_weighted_anharmonic_linewidth_percent_of_frequency": 1.3, "cubic_forces_at_classical_thermal_displacements_percent_of_harmonic": 14, "four_phonon_percent_of_heat_carrying_phonons_scattering": 6, "tunnelling_percent_of_conductivity": 2}, "structure": {"cell": {"a": 5.067, "b": 6.879, "c": 8.83, "beta": 124.1}, "sites": [["Ge", "2a", 0, 0, 0], ["Se", "4e", 0.3106, 0.1727, 0.7964], ["O", "4e", 0.1951, 0.0891, 0.242], ["O", "4e", 0.2882, 0.7128, 0.5872], ["O", "4e", 0.2839, 0.1604, 0.9828]], "relaxed_in": "r²SCAN", "starting_structure": "a calculated one from the Materials Project"}, "ground_state": {"method": "r²SCAN", "program": "dft", "energy_above_hull_meV_per_atom": 0, "magnetic_order": "none"}, "notes_on_the_results": {"notes": ["The direction of the lowest principal value lies along b.", "The conductivity would be 7% higher without four-phonon scattering, and unchanged in the relaxation-time approximation.", "Our own correction for the longest sound waves, which phono3py's mesh samples poorly, gives 13% of the conductivity.", "Tunnelling isn't calculated again for the mean values without four-phonon scattering, with one isotope of each element and in grains, but is held at 0.23 W/(m K).", "By the fitted force constants, the lowest optical mode at Γ is 78 cm⁻¹, with 60% of its kinetic energy on Se and 40% on O (19% on O2 and 17% on O1); and the lowest mode of the waves that double the cell, at q = (0, 1/2, 1/2), is 42 cm⁻¹, with 40% of its kinetic energy on Se, 30% on Ge and 30% on O (11% on O3 and 10% on O2).", "A separate calculation of its harmonic spectrum, by frozen waves, found no imaginary mode at its own wavevectors."]}, "run_times": {"this_property": ["Drawing of randomly displaced supercells: 2 s on 4 vCPUs (AMD EPYC).", "r²SCAN single point, 74 runs: from 6 s (72 atoms, 4 k-points) to 22 s (90 atoms, 2×2×2 k-mesh) on 16 vCPUs (AMD EPYC), summing to 17 min.", "r²SCAN single point, 8 runs: from 13 s (54 atoms, 4 k-points) to 30 s (90 atoms, 2 k-points) on 4 vCPUs (AMD EPYC), summing to 2.5 min.", "r²SCAN DFPT permittivity and Born charges with their ground state (18 atoms, 40 k-points, further k-points of its own for the field's response): 12 s on 16 vCPUs (AMD EPYC).", "phono3py and FourPhonon, phonon Boltzmann transport with three-phonon scattering and randomly sampled four-phonon processes, after a fit of force constants to given forces (18 atoms, 385 three-phonon q-points): 4.3 min on 16 vCPUs (AMD EPYC).", "Together these used 5.8 vCPU-hours."]}}